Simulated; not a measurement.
{"formula": "Co2S3", "space_group": "Pbcn", "property": "Bader charges", "method": {"name": "r²SCAN, with Bader's analysis of the density", "program": "our DFT code", "known_error": "In our tests on over 100 crystals, our DFT code's and VASP's mean charges of an element differed by 0.01 e in the median, and by about 0.3 e at most, in perchlorates, where our DFT code's match a calculation with all the electrons."}, "notes": ["A Bader charge is not an oxidation state: in a salt it's usually smaller, and in an alloy it also counts how the atoms share the space.", "Our own script averages the atoms' charges, and gives any maximum of the density on a bond between two like atoms of a non-metal or metalloid to those atoms."], "caution": "The crystal's structure or ground state is in some doubt; see the notes after the results.", "values": {"mean_charges_e": {"Co": 0.78, "S": -0.52}, "mean_basin_volumes_Å3": {"Co": 9.2, "S": 16.4}}, "structure": {"cell": {"a": 8.127, "b": 5.704, "c": 5.83}, "sites": [["Co", "8d", 0.1052, 0.2487, 0.0342], ["S", "4c", 0, 0.5482, 0.25], ["S", "8d", 0.1524, 0.1099, 0.3967]], "relaxed_in": "r²SCAN", "starting_structure": "a calculated one from the Open Quantum Materials Database"}, "ground_state": {"method": "r²SCAN", "program": "our DFT code", "energy_above_hull_meV_per_atom": 46, "magnetic_order": "none"}, "notes_on_the_results": {"notes": ["The remaining notes are on the crystal's structure and ground state.", "Another structure of this formula, one from the Materials Project in space group R-3c, lies 22 meV per atom below the crystal.", "In r²SCAN, a gap as narrow as this crystal's is often half the real one, or less."]}, "run_times": {"this_property": ["Our DFT code, r²SCAN single point with Bader charges (20 atoms, 350 k-points): 19 s on 16 vCPUs (AMD EPYC)."]}}